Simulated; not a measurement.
{"formula": "MgH2P2O6·4H2O", "space_group": "P-1", "property": "lattice thermal conductivity", "of": {"temperature_K": 300}, "method": {"name": "the phonons' Boltzmann equation with three-phonon, four-phonon and isotope scattering, and wave-like tunnelling between branches, on forces from r²SCAN+rVV10", "program": "The DFT code, phono3py 4.13 and FourPhonon 1.3, with our own scripts for the force constants", "known_error": "In our tests near 300 K, some in PBEsol, crystals that were too anharmonic for this method or had imaginary modes came out at 0.3 to 4 times the measured value."}, "notes": ["An element's sites are numbered in the order in which the structure lists them.", "Wavevectors q are in the reciprocal axes of the conventional cell.", "The remaining notes are on the crystal's structure and ground state.", "The gap in r²SCAN+rVV10 is typically 20 to 30% too narrow, by our tests."], "caution": "Some of these results are doubtful; see the notes after them.", "values": {"conductivity_W_per_m_K": null}, "structure": {"cell": {"a": 5.077, "b": 6.478, "c": 7.066, "alpha": 112.04, "beta": 98.59, "gamma": 98.15}, "sites": [["Mg", "1a", 0, 0, 0], ["H", "2i", 0.2303, 0.3314, 0.8964], ["H", "2i", 0.2431, 0.4455, 0.1408], ["H", "2i", 0.3136, 0.8692, 0.261], ["H", "2i", 0.372, 0.2892, 0.5696], ["H", "2i", 0.5178, 0.0316, 0.2027], ["P", "2i", 0.0612, 0.6728, 0.5095], ["O", "2i", 0.1381, 0.8358, 0.7358], ["O", "2i", 0.1983, 0.2881, 0.6182], ["O", "2i", 0.2272, 0.3018, 0.021], ["O", "2i", 0.2799, 0.6751, 0.3857], ["O", "2i", 0.3249, 0.9709, 0.1886]], "relaxed_in": "r²SCAN+rVV10", "starting_structure": "a measured one from the Crystallography Open Database"}, "ground_state": {"method": "r²SCAN+rVV10", "program": "dft", "energy_above_hull_meV_per_atom": 37, "magnetic_order": "none"}, "notes_on_the_results": {"notes": ["The conductivity isn't settled, since the calculation gives its phonons a mean width of 29.7% of their frequencies, counting none as over 100%, which is too wide for the method, whose limit is 8%. That width may be the method's error, since the crystal has stiff bonds, with phonons up to 3673 cm⁻¹, and where such bonds swing, as in a molecular ion, this method can overstate four-phonon scattering. Without four-phonon scattering, whose calculated rates are unsure once they are so high, the mean width would be 4.8%. The fitted force constants give no imaginary phonon.", "Much of the heat would pass by tunnelling between modes, which this method overestimates in a crystal of weakly bound layers, chains or molecules. The solution itself came to 1.55 W/(m K), as a mean over directions. That and the figures below may be far off, and count as no values. In our tests, crystals that were too anharmonic mostly came out at 0.4 to 0.9 times their measured conductivities, but CuI at 4 times. The force constants were fitted to the forces in 142 randomly displaced supercells, with Born charges found by perturbation theory with r²SCAN.", "By direction, the solution came to 1.46 W/(m K) along a, 1.36 along b and 1.91 along c, and its principal values are 1.23, 1.46 and 1.96. The lowest lies 31° from b. The lowest isn't settled, since much of it is tunnelling between modes, which this method overestimates across weakly bound layers or chains. The middle principal value, 1.46, may be too high, since 67% of it is tunnelling between modes, which this method overestimates across weakly bound chains or molecules.", "The heat capacity is 2.38 MJ/(m³ K). In displacements as large as classical thermal motion's, the cubic forces are 18% of the harmonic ones. The strongest bonds set that figure, which says little of a loosely held atom. Over all the modes, most of which carry little heat, the phonons' widths are on average 29.7% of their frequencies, and would be 4.8% without four-phonon scattering. Four-phonon collisions make 62% of the scattering of those that carry the heat.", "Half of the heat is carried by phonons below 65 cm⁻¹, and nine tenths below 251, in a spectrum that reaches 3673 and whose widest gap runs from 1661 to 3182. Half is carried by free paths of over 1.9 nm, in modes that hold 1.4% of the heat capacity. Half is carried by phonons that are faster than 2.8 km/s, and half by those that live longer than 0.64 ps. These medians follow whichever modes still carry the heat, so more scattering can raise them.", "By frequency, in steps of 50 cm⁻¹ from zero, the shares of the heat are 39, 26, 8, 9, 7, 3 and 3%, with 4% above 350. By branch, counted from the lowest at each wavevector, the first 6 carry 26, 24, 12, 4, 2 and 2%, and the other 63 together 31%.", "These are the 8 modes with the largest shares of the heat on this mesh of 245 wavevectors, each with its number of equivalent wavevectors, its frequency, speed and lifetime, and their joint share: branch 2 at q = (1/7, 0, 0), ×2, 27 cm⁻¹, 2.9 km/s, 6.5 ps, 3.4%; branch 3 at q = (0, 1/7, 0), ×2, 45 cm⁻¹, 6.2 km/s, 1.7 ps, 3.3%; branch 1 at q = (1/7, −1/7, 0), ×2, 29 cm⁻¹, 3.9 km/s, 3.5 ps, 3.2%; branch 3 at q = (1/7, 0, 0), ×2, 60 cm⁻¹, 5.7 km/s, 1.1 ps, 2.3%; branch 1 at q = (0, 0, 1/5), ×2, 26 cm⁻¹, 3.4 km/s, 3.2 ps, 2.3%; branch 2 at q = (1/7, −1/7, 0), ×2, 42 cm⁻¹, 3.7 km/s, 2.7 ps, 2.1%; branch 1 at q = (1/7, 1/7, 0), ×2, 25 cm⁻¹, 4.4 km/s, 2.1 ps, 2.0%; branch 2 at q = (0, 0, 1/5), ×2, 36 cm⁻¹, 3.9 km/s, 2.0 ps, 1.9%. The modes nearest Γ also stand for the longer waves that the mesh misses, so their shares, and those of the lowest frequencies, depend on the mesh. The four-phonon rates are sampled at random, so the lifetime and share of a mode that is scattered mostly that way can be far off.", "It would be 82% higher without four-phonon scattering, the same with one isotope of each element, and the same by relaxation times. Tunnelling between modes gives 69% of it, or 1.1 W/(m K), which is left out of the shares of the heat above. Our own correction for the longest sound waves, which phono3py's mesh samples poorly, gives 5% of the conductivity. In grains of 100 nm, whose walls scatter every phonon, it is 1.53 W/(m K), or 99% as much. That includes 1.1 W/(m K) of tunnelling, which was calculated again with the walls' scattering added to the modes' widths. Of the heat in those grains, tunnelling aside, half is carried below 67 cm⁻¹ and nine tenths below 256, and the lowest three branches carry 60%. Tunnelling isn't calculated again for the mean values without four-phonon scattering and with one isotope of each element, but is held at 1.1 W/(m K).", "By the fitted force constants, the lowest optical mode at Γ is 77 cm⁻¹, with 84% of its kinetic energy on O (23% on O2 and 20% on O5) and 13% on P; and the lowest mode of the waves that double the cell, at q = (0, 1/2, 1/2), is 32 cm⁻¹, moving the atoms mostly along a, with 63% of its kinetic energy on O (15% on O1 and 14% on O3), 23% on P and 11% on Mg. Under 40 cm⁻¹ the fit can be off by tens of cm⁻¹, and can hide a weak instability. A mode can be low because its atoms are heavy, so these shares needn't show which atom is held most loosely.", "At 300 K its phonons are strongly damped. Heat then also shifts their frequencies, which is left out, and can change the value by a third or more. The widths and the four-phonon share may be too high, and the conductivity too low, since the crystal has stiff bonds, with phonons up to 3673 cm⁻¹, and where such bonds swing, as in a molecular ion, this method can overstate four-phonon scattering. Hydrogen's zero-point motion is large, and its effect on the force constants is left out. In our test, r²SCAN gave LiH 1.5 times its measured conductivity, and NaH 3 times a pressed pellet's.", "A separate calculation of its harmonic spectrum, by frozen waves, found no imaginary mode at its own wavevectors."]}, "run_times": {"this_property": ["Drawing of randomly displaced supercells: 4 s on 4 vCPUs (AMD EPYC).", "r²SCAN+rVV10 single point, 146 runs: from 6 s (92 atoms, 4 k-points) to 14 s (115 atoms, 6 k-points) on 16 vCPUs (AMD EPYC), summing to 21 min.", "r²SCAN DFPT permittivity and Born charges with their ground state (23 atoms, 45 k-points, further k-points of its own for the field's response): 13 s on 16 vCPUs (AMD EPYC).", "phono3py and FourPhonon, phonon Boltzmann transport with three-phonon scattering and randomly sampled four-phonon processes, after a fit of force constants to given forces (23 atoms, 245 three-phonon q-points): 19 min on 16 vCPUs (AMD EPYC).", "Together these used 11 vCPU-hours."]}}